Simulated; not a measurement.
{"formula": "LiCrGeTe3", "space_group": "P2_1/m", "property": "magnetic ground state among collinear orders", "method": {"name": "r²SCAN+rVV10", "program": "dft", "known_error": "On insulators without a U in our tests, it told rightly whether a magnet has a net moment or is an antiferromagnet in 124 of 135, missed measured ordered moments by 0.4 μB on average, and gave an order to 9 of 22 that really have none. Its competing phases and elements may have used any of our builds. Put on one zero, their energies agreed within 0.13 meV per atom in nine of ten, but about one magnetic run in fifty ended in another state."}, "notes": ["The moments are spins alone, and a site's is that within a sphere whose radius is about 0.4 of its atom's shortest bond.", "A label such as Te1 counts that element's sites, in the structure's order.", "The values with spin–orbit coupling rest on a further run, with no atom moved and the spins started along c. All the others leave it out.", "Without a U, the gap in r²SCAN+rVV10 of a compound with moments on an open d shell can be several times too narrow.", "With spin–orbit coupling a gap in r²SCAN+rVV10 is usually too narrow, so it needn't be nearer the real one than the gap without."], "caution": "Some of these results are doubtful; see the notes after them.", "values": {"magnetic_order": "antiferromagnetic", "kind_of_order_is_decided_in_this_method": true, "net_moment_μB_per_formula_unit": 0.0, "site_moments_μB": {"Cr": [3.18, -3.18], "Ge": [0.03, -0.03], "Te1": [0.12, -0.12], "Te2": [0.09, -0.09], "Te3": [0.05, -0.05]}, "with_spin_orbit": {"sizes_of_spin_moments_μB": {"Cr": 3.19}}, "without_it_on_the_same_k_points": {"sizes_of_spin_moments_μB": {"Cr": 3.18}}, "list_of_orders": [{"order": "the ground state's order (spins opposed in none of the Cr–Cr pairs at 4.03 Å, all at 6.60 Å and none at 8.32 Å)", "energy_meV_per_magnetic_atom": -3.0}, {"order": "parallel spins", "energy_meV_per_magnetic_atom": 0}, {"order": "spins opposed in none of the Cr–Cr pairs at 4.03 Å, none at 6.60 Å and all at 8.32 Å", "energy_meV_per_magnetic_atom": 4.2}, {"order": "spins opposed in none of the Cr–Cr pairs at 4.03 Å, all at 6.60 Å and all at 8.32 Å", "energy_meV_per_magnetic_atom": 5.5}]}, "structure": {"cell": {"a": 6.601, "b": 4.03, "c": 11.5, "beta": 99.3}, "sites": [["Li", "2e", 0.0362, 0.25, 0.1496], ["Cr", "2e", 0.5406, 0.25, 0.1539], ["Ge", "2e", 0.3852, 0.25, 0.5525], ["Te", "2e", 0.2607, 0.25, 0.9475], ["Te", "2e", 0.6688, 0.25, 0.7502], ["Te", "2e", 0.8315, 0.25, 0.3608]], "relaxed_in": "r²SCAN+rVV10", "starting_structure": "a calculated one from the Open Quantum Materials Database"}, "ground_state": {"method": "r²SCAN+rVV10", "program": "dft", "energy_above_hull_meV_per_atom": 39}, "notes_on_the_results": {"notes": ["By their coarse meshes of k-points, the list's energies can be several meV off.", "Spins are parallel out to 4.03 Å, and opposed in all of the Cr–Cr pairs at 6.60 Å and in none at 6.98 Å. The spins form alternating (100) layers, 6.5 Å apart.", "This is the lowest state found from 11 collinear starts. The list's distances and energies, per Cr, are from rougher runs with fewer k-points, on the structure relaxed from parallel spins. With the two compared states relaxed and with the full k-points, this state lies 2.8 meV per Cr below parallel spins. The list leaves out further states, from +24 up.", "The ground state's band edges weren't searched for again with spin–orbit coupling, so its gap with that may be too wide."]}}